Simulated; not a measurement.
{"formula": "Fr2BiInI6", "space_group": "Fm-3m", "property": "Bader charges", "method": {"name": "r²SCAN+rVV10, with Bader's analysis of the density", "program": "our DFT code", "known_error": "In our tests on over 100 crystals, our DFT code's and VASP's mean charges of an element differed by 0.01 e in the median, and by about 0.3 e at most, in perchlorates, where our DFT code's match a calculation with all the electrons."}, "notes": ["A Bader charge is not an oxidation state: in a salt it's usually smaller, and in an alloy it also counts how the atoms share the space.", "Our own script averages the atoms' charges, and gives any maximum of the density on a bond between two like atoms of a non-metal or metalloid to those atoms.", "The values leave out spin–orbit coupling.", "The remaining notes are on the crystal's structure and ground state.", "Nearly all the compounds of Fr from which the hull is built are copies of like elements' compounds, so a missing competing phase is likelier than usual.", "The ground state's two gaps alone don't show whether spin–orbit coupling has inverted the bands.", "Without spin–orbit coupling, the gap in r²SCAN+rVV10 of a compound of Pb, Bi or Po can be far wider than the real one, as it is in PbTe and Bi₂Te₃."], "structure": {"cell": {"a": 12.426}, "sites": [["Fr", "8c", 0.25, 0.25, 0.25], ["Bi", "4a", 0, 0, 0], ["In", "4b", 0.5, 0.5, 0.5], ["I", "24e", 0.2468, 0, 0]], "relaxed_in": "r²SCAN+rVV10", "starting_structure": "a guess, made by putting other elements into another crystal's structure, with its cell estimated from like compounds, by learned potentials and a fit to DFT's volumes"}, "values": {"mean_charges_e": {"Fr": 0.87, "Bi": 1.07, "In": 0.72, "I": -0.59}, "mean_basin_volumes_Å3": {"Fr": 51.0, "Bi": 24.8, "In": 24.8, "I": 53.9}}, "ground_state": {"method": "r²SCAN+rVV10", "program": "our DFT code", "energy_above_hull_meV_per_atom": 31, "magnetic_order": "none"}, "run_times": {"this_property": ["Our DFT code, r²SCAN+rVV10 single point with Bader charges (10 atoms, 5×5×5 k-mesh): 53 s on 4 vCPUs (Intel Xeon)."]}}